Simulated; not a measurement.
{"material": "amorphous SiO₂/largely crystalline HfO₂ with an oxide layer of 50% Hg and 50% Sc", "family": "dipole layers between amorphous silica and largely crystalline hafnia", "design": {"dopant": "Sc", "codopant": "Hg", "share": 50}, "added_cations_1e14_per_cm2": {"Hg": 3.63, "Sc": 3.63}, "method": "Learned potentials made this structure. NEP89 quenched the two films, and PET-MAD relaxed them, and then, with every mass set to 25 u, melted the middle of the stack at 5000 K, held it at 3200 K for 4.5 ps, cooled it to 1400 K in 9 ps and then to 100 K, and relaxed it. r²SCAN at 500 eV (PAW, Γ point, dipole correction) then relaxed it for up to 12 steps, towards 0.12 eV/Å. Atoms tagged 0 stayed where the potentials put them, and those tagged 2 moved as one body. The undoped stacks' and crystalline oxides' values were calculated beforehand in the DFT code, with the same PAW files. A threshold shift is the vacuum step of a blank, which is the same stack with a layer of HfO₂, less this stack's.", "check_against_measurements": "This method missed its check: for six elements, differences between mean shifts were 0.32 V off, where 0.25 was allowed and predicting no change gives 0.44. That supports a large change's direction, and not its size. The other quantities are unchecked. No measured shift was compared for Hg. Measured with Sc alone, in other stacks: −0.05 V for a whole film of its oxide, with fixed charge taken out (Adachi et al., ECS Transactions 11(4), 157, 2007).", "limits": "There is no silicon channel, gate metal or fixed charge, and the layer was put at the interface by hand. The potentials have no explicit long-range electrostatics. PET-MAD's energies favour large dipoles more than r²SCAN's do, so it probably exaggerates differences between layers. The slab's free faces can set its gap. The melt's height is fixed by an assumed volume for each oxide, which the added thickness mostly repeats.", "note": "This is one small glass. Its step scatters from glass to glass by 0.6 to 1.2 V, depending on the layer, so only the mean of many is a prediction. A state's shares are as the DFT code divides it among the atoms, and another division would give other shares.", "zero_of_the_shifts": "The blank only adds HfO₂ to HfO₂, which should shift nothing, yet its vacuum step lies 0.26 ± 0.05 V from that of the stack with no layer, for an unknown cause. So the zero of these shifts is unsure by about that much, and those from the blank were mostly more negative than the measured ones.", "r2SCAN": {"vacuum_step_hafnia_less_silica_eV": -0.843, "slab_gap_eV": 2.84, "highest_filled_state_shares": {"O": 0.94, "Si": 0.0, "Hf": 0.04, "Sc": 0.02, "Hg": 0.0}, "lowest_empty_state_shares": {"O": 0.51, "Si": 0.04, "Hf": 0.02, "Sc": 0.03, "Hg": 0.4}, "threshold_shift_V": -0.677, "largest_force_left_eV_per_angstrom": 1.06, "dopants": {"Hg": {"effective_coordination_number": 2.26, "oxygen_bond_angstrom": 2.055, "share_of_its_oxygens_on_Si": 0.44, "share_of_its_oxygens_on_Hf": 0.33}, "Sc": {"effective_coordination_number": 4.72, "oxygen_bond_angstrom": 2.073, "share_of_its_oxygens_on_Si": 0.35, "share_of_its_oxygens_on_Hf": 0.59}}, "Si_O_Si_bridges": 44, "oxygens_on_one_Si": 8, "O_O_bonds": 0}, "structure_from_the_learned_potentials": {"cell_angstrom": [10.5, 10.5, 29.0], "elements": "O Si O Si O O O Si O O Si Si O O Si Si O Si O Si O O O O O O Si O O Si Si O Si O O O O O O O O O Si O Si Si Si Si O O O O O O O O Si Si O O O O Si Si O O Si O O O O Si O O Hf O Hf O O O O O O O Hf Hf O Hf O O O O O O O O O O O Hf O Hf O O O Hf Hf O Hf O Hf O O O O Hf O O O O O Hf Hf Hf O Hf O Hf O O O O O Hf Hf O Hf Hf Hf O Hf O Hf O O Sc O O Hg Hg O Hg Hg O O Sc O O O Sc O Sc", "tags": "100110101110011100010110001110011100100000011001011110001000101100111110121121111111111222122111222222212111222122212121222111112221211222211122111111111111111111", "positions_angstrom": [[8.816, 0.969, 12.849], [8.084, 5.656, 6.602], [2.458, 1.23, 7.798], [1.353, 2.141, 10.973], [4.19, 6.388, 9.967], [4.621, 7.228, 5.507], [2.219, 3.075, 9.942], [8.967, 0.831, 7.187], [3.899, 8.459, 11.741], [6.338, 8.185, 10.703], [4.116, 4.47, 12.653], [7.81, 8.662, 6.804], [7.625, 8.585, 8.437], [8.629, 7.224, 10.445], [3.404, 7.025, 11.232], [6.735, 9.331, 9.598], [8.011, 5.58, 8.231], [2.859, 3.557, 5.769], [8.404, 7.239, 6.275], [8.443, 5.608, 13.697], [5.014, 1.647, 7.245], [8.121, 8.876, 12.522], [8.903, 4.096, 13.084], [6.356, 9.006, 6.172], [0.539, 3.223, 7.967], [4.599, 8.04, 7.971], [5.964, 2.753, 11.133], [9.255, 4.763, 10.451], [7.519, 6.329, 12.548], [5.016, 5.669, 5.921], [3.93, 6.607, 8.397], [7.528, 10.456, 10.521], [1.238, 7.37, 9.234], [3.71, 6.036, 12.493], [9.648, 1.973, 6.238], [4.716, 5.544, 7.499], [1.279, 0.819, 10.06], [10.43, 6.488, 8.955], [6.643, 5.344, 5.837], [5.637, 10.237, 8.76], [2.336, 6.854, 8.155], [2.965, 3.714, 7.381], [6.07, 1.26, 8.392], [4.914, 3.998, 11.299], [7.6, 7.641, 11.607], [10.417, 3.417, 6.448], [4.815, 8.59, 6.441], [8.584, 10.293, 11.808], [9.85, 0.458, 8.481], [9.945, 9.87, 10.995], [8.498, 7.832, 16.543], [5.611, 1.815, 12.424], [1.826, 7.093, 10.753], [3.967, 4.629, 5.174], [7.546, 1.38, 7.745], [0.984, 8.976, 9.046], [5.52, 2.422, 13.972], [3.644, 0.997, 6.656], [3.87, 9.921, 6.226], [9.304, 4.615, 6.217], [7.567, 3.013, 11.161], [1.226, 3.705, 5.466], [8.998, 6.006, 9.468], [9.018, 3.59, 11.499], [8.76, 9.914, 6.399], [3.258, 1.998, 5.41], [0.185, 10.234, 9.621], [6.909, 2.181, 14.742], [5.717, 2.176, 9.663], [9.9, 6.256, 14.124], [1.273, 5.108, 15.978], [2.073, 2.758, 8.333], [8.334, 2.417, 20.157], [3.145, 9.033, 22.004], [8.346, 3.751, 18.078], [8.426, 7.658, 20.157], [1.393, 7.919, 22.289], [1.449, 7.707, 20.175], [10.411, 9.912, 18.69], [9.997, 2.341, 18.174], [1.088, 8.218, 16.313], [8.397, 5.065, 19.798], [5.024, 0.011, 19.674], [1.588, 5.105, 19.712], [3.119, 1.521, 19.373], [3.263, 6.207, 19.77], [5.049, 7.569, 15.862], [10.143, 0.006, 23.392], [8.392, 4.103, 23.818], [4.891, 4.103, 23.826], [9.027, 3.464, 16.14], [8.395, 1.297, 23.767], [1.395, 9.357, 23.816], [4.35, 1.679, 14.771], [6.965, 5.31, 17.713], [10.098, 4.937, 17.882], [10.142, 9.033, 22.003], [8.392, 9.355, 23.818], [4.892, 6.546, 23.768], [3.144, 5.253, 23.394], [10.14, 1.256, 21.808], [3.145, 0.002, 23.395], [1.39, 6.547, 23.761], [5.66, 10.088, 17.017], [1.389, 1.299, 23.765], [9.942, 1.136, 19.688], [10.298, 5.96, 19.749], [2.668, 3.791, 13.072], [6.643, 0.004, 23.394], [3.145, 3.783, 22.003], [8.391, 2.668, 22.292], [8.008, 10.477, 19.223], [6.639, 3.784, 22.005], [3.145, 1.256, 21.812], [4.893, 9.354, 23.822], [0.796, 3.374, 16.914], [6.638, 6.507, 21.812], [4.931, 5.204, 19.605], [6.64, 9.035, 22.002], [1.33, 1.904, 20.177], [10.142, 6.505, 21.808], [8.392, 7.919, 22.292], [6.641, 5.252, 23.396], [1.503, 8.628, 18.361], [4.896, 7.724, 20.192], [8.599, 8.69, 18.492], [7.515, 5.614, 14.978], [4.774, 8.995, 18.452], [1.396, 4.105, 23.818], [3.144, 6.506, 21.811], [4.896, 1.297, 23.77], [4.807, 2.483, 20.12], [8.394, 6.544, 23.762], [6.763, 6.8, 16.379], [6.619, 6.218, 19.678], [10.144, 3.781, 22.003], [4.893, 7.916, 22.293], [1.394, 2.667, 22.291], [10.144, 5.253, 23.391], [0.72, 2.287, 15.154], [6.5, 1.357, 19.713], [8.738, 0.522, 15.792], [4.892, 2.666, 22.295], [6.641, 1.258, 21.81], [2.834, 10.146, 18.488], [9.06, 2.16, 14.616], [6.597, 7.838, 18.305], [10.266, 7.366, 18.299], [1.135, 5.089, 13.639], [2.911, 10.137, 11.899], [2.284, 10.165, 14.493], [3.657, 8.844, 15.174], [10.342, 9.761, 15.699], [10.413, 2.742, 11.416], [2.44, 2.54, 17.778], [6.837, 0.956, 16.386], [3.239, 7.514, 18.175], [6.87, 2.267, 17.902], [5.16, 4.03, 13.827], [10.368, 6.467, 16.368], [2.123, 1.496, 12.265], [2.424, 1.634, 14.317]]}, "structure_after_r2SCAN": {"cell_angstrom": [10.5, 10.5, 29.0], "elements": "O Si O Si O O O Si O O Si Si O O Si Si O Si O Si O O O O O O Si O O Si Si O Si O O O O O O O O O Si O Si Si Si Si O O O O O O O O Si Si O O O O Si Si O O Si O O O O Si O O Hf O Hf O O O O O O O Hf Hf O Hf O O O O O O O O O O O Hf O Hf O O O Hf Hf O Hf O Hf O O O O Hf O O O O O Hf Hf Hf O Hf O Hf O O O O O Hf Hf O Hf Hf Hf O Hf O Hf O O Sc O O Hg Hg O Hg Hg O O Sc O O O Sc O Sc", "tags": "100110101110011100010110001110011100100000011001011110001000101100111110121121111111111222122111222222212111222122212121222111112221211222211122111111111111111111", "positions_angstrom": [[8.709, 0.828, 12.736], [8.084, 5.656, 6.602], [2.458, 1.23, 7.798], [1.402, 2.192, 11.135], [4.174, 6.39, 9.963], [4.621, 7.228, 5.507], [2.232, 2.98, 9.935], [8.967, 0.831, 7.187], [3.892, 8.576, 11.544], [6.282, 8.088, 10.61], [3.865, 4.521, 12.398], [7.81, 8.662, 6.804], [7.625, 8.585, 8.437], [8.569, 7.016, 10.532], [3.407, 7.096, 11.208], [6.684, 9.284, 9.572], [8.011, 5.58, 8.231], [2.859, 3.557, 5.769], [8.404, 7.239, 6.275], [8.326, 5.556, 13.557], [5.014, 1.647, 7.245], [8.016, 8.751, 12.471], [8.792, 4.073, 12.987], [6.356, 9.006, 6.172], [0.539, 3.223, 7.967], [4.599, 8.04, 7.971], [5.886, 2.753, 11.089], [9.235, 4.568, 10.306], [7.218, 6.251, 12.568], [5.016, 5.669, 5.921], [3.93, 6.607, 8.397], [7.441, 10.392, 10.507], [1.238, 7.378, 9.238], [3.769, 6.156, 12.494], [9.648, 1.973, 6.238], [4.716, 5.544, 7.499], [1.232, 0.792, 10.271], [10.43, 6.488, 8.955], [6.643, 5.344, 5.837], [5.637, 10.237, 8.76], [2.336, 6.854, 8.155], [2.965, 3.714, 7.381], [6.07, 1.26, 8.392], [4.993, 4.111, 11.263], [7.464, 7.512, 11.58], [10.417, 3.417, 6.448], [4.815, 8.59, 6.441], [8.514, 10.137, 11.731], [9.85, 0.458, 8.481], [9.852, 9.709, 10.913], [7.791, 7.694, 16.35], [5.27, 1.774, 12.256], [1.823, 7.103, 10.752], [3.967, 4.629, 5.174], [7.546, 1.38, 7.745], [0.984, 8.976, 9.046], [5.076, 2.289, 13.822], [3.644, 0.997, 6.656], [3.87, 9.921, 6.226], [9.304, 4.615, 6.217], [7.498, 2.89, 11.209], [1.226, 3.705, 5.466], [9.021, 5.915, 9.464], [8.974, 3.491, 11.454], [8.76, 9.914, 6.399], [3.258, 1.998, 5.41], [0.19, 10.24, 9.648], [6.511, 2.169, 14.52], [5.682, 2.227, 9.6], [9.726, 6.36, 13.804], [0.6, 4.776, 15.683], [2.073, 2.758, 8.333], [7.646, 2.06, 19.873], [2.452, 8.63, 21.734], [7.724, 3.352, 17.864], [7.697, 7.278, 19.899], [0.7, 7.515, 22.02], [0.772, 7.302, 19.884], [9.735, 9.536, 18.484], [9.412, 2.005, 17.994], [0.339, 7.931, 16.046], [7.74, 4.689, 19.552], [4.345, -0.329, 19.395], [0.939, 4.719, 19.37], [2.459, 1.136, 19.092], [2.58, 5.856, 19.48], [4.586, 6.883, 15.281], [9.451, -0.398, 23.122], [7.699, 3.7, 23.548], [4.198, 3.699, 23.556], [8.573, 3.087, 15.999], [7.702, 0.894, 23.497], [0.702, 8.954, 23.546], [4.145, 1.293, 14.721], [6.35, 4.893, 17.434], [9.437, 4.614, 17.642], [9.45, 8.63, 21.733], [7.699, 8.952, 23.548], [4.2, 6.142, 23.499], [2.452, 4.85, 23.124], [9.447, 0.852, 21.538], [2.452, -0.401, 23.125], [0.697, 6.144, 23.491], [4.936, 9.655, 16.708], [0.696, 0.895, 23.495], [9.274, 0.76, 19.444], [9.649, 5.605, 19.478], [2.271, 4.082, 12.122], [5.95, -0.4, 23.125], [2.453, 3.38, 21.734], [7.698, 2.264, 22.022], [7.328, 10.13, 19.004], [5.946, 3.381, 21.735], [2.452, 0.853, 21.542], [4.201, 8.951, 23.552], [0.157, 3.058, 16.687], [5.945, 6.104, 21.543], [4.247, 4.846, 19.318], [5.948, 8.631, 21.732], [0.68, 1.526, 19.897], [9.45, 6.102, 21.538], [7.699, 7.515, 22.022], [5.949, 4.849, 23.126], [0.811, 8.265, 18.052], [4.199, 7.36, 19.921], [7.927, 8.369, 18.283], [7.687, 5.483, 15.012], [4.077, 8.639, 18.217], [0.703, 3.702, 23.548], [2.451, 6.103, 21.541], [4.204, 0.894, 23.501], [4.129, 2.121, 19.835], [7.702, 6.141, 23.492], [6.241, 6.43, 16.149], [5.952, 5.819, 19.408], [9.451, 3.378, 21.733], [4.2, 7.513, 22.024], [0.702, 2.264, 22.021], [9.451, 4.85, 23.122], [0.232, 1.863, 15.032], [5.83, 1.015, 19.428], [7.936, 0.184, 15.51], [4.199, 2.263, 22.025], [5.949, 0.855, 21.541], [2.155, 9.766, 18.232], [8.593, 1.831, 14.493], [5.873, 7.411, 18.005], [9.571, 7.009, 18.038], [0.967, 5.159, 13.376], [3.001, 10.257, 11.955], [1.968, 9.732, 14.436], [3.286, 8.306, 14.864], [9.448, 9.343, 15.478], [10.385, 2.687, 11.476], [1.872, 2.046, 17.38], [5.973, 0.664, 15.986], [2.568, 7.161, 17.85], [6.215, 1.865, 17.588], [4.43, 3.808, 13.787], [9.662, 6.119, 16.101], [2.124, 1.538, 12.494], [2.062, 1.097, 14.663]]}, "run_times": ["melt and quench of 2 cells with the learned potential PET-MAD, 64 runs (162 atoms): 2,800 to 8,957 s each on 4 vCPUs (AMD EPYC, Intel Xeon).", "r²SCAN relaxation, 122 runs (162 atoms): 133 to 1,452 s each on 16 vCPUs (AMD EPYC, Intel Xeon).", "HSE06 single point, 2 runs (162 atoms): 422 to 810 s each on 16 vCPUs (AMD EPYC, Intel Xeon)."]}